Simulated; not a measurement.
{"formula": "Nb4AuSnC2", "space_group": "P-6m2", "property": "electric field gradients and quadrupole couplings", "method": {"name": "r²SCAN", "program": "dft", "known_error": "These runs use's own PAW data, which differ from the ground state's."}, "notes": ["The gradients are for atoms at rest. Vzz is the tensor's principal value of largest size. A coupling is the size of eQVzz/h, for the isotope's tabulated quadrupole moment Q (Stone, IAEA, INDC(NDS)-0833, 2021). A site's number counts its element's sites in the structure's order.", "Spin–orbit coupling is left out, which can move the gradients at and beside Au and Sn. In our tests it moved some heavy elements' by next to nothing, and Bi's in Bi₂Se₃ by over half.", "At Nb1, Nb2, Sn and C, a coarser mesh of k-points may change the gradient by up to a quarter, or by 0.04 × 10²¹ V/m² where it is small."], "caution": "Some of these results are doubtful; see the notes after them.", "structure": {"cell": {"a": 3.218, "c": 13.768}, "sites": [["Nb", "2g", 0, 0, 0.3298], ["Nb", "2h", "1/3", "2/3", 0.1614], ["Au", "1a", 0, 0, 0], ["Sn", "1d", "1/3", "2/3", 0.5], ["C", "2i", "2/3", "1/3", 0.2437]], "relaxed_in": "r²SCAN", "starting_structure": "a calculated one from the Open Quantum Materials Database"}, "values": {"sites": {"Nb1": {"Vzz_1e21_V_per_m2": 2.71, "asymmetry": 0.0, "isotope": "93Nb", "quadrupole_coupling_size_MHz": 21.0, "highest_NQR_line_MHz": 3.5}, "Nb2": {"Vzz_1e21_V_per_m2": 2.4, "asymmetry": 0.0, "isotope": "93Nb", "quadrupole_coupling_size_MHz": 18.6, "highest_NQR_line_MHz": 3.1}, "Au": {"Vzz_1e21_V_per_m2": -35.4, "asymmetry": 0.0, "Vzz_axis": "along c", "isotope": "197Au", "quadrupole_coupling_size_MHz": 468, "highest_NQR_line_MHz": 234}, "Sn": {"Vzz_1e21_V_per_m2": -29.3, "asymmetry": 0.0}, "C": {"Vzz_1e21_V_per_m2": -0.01}}}, "ground_state": {"method": "r²SCAN", "program": "dft", "energy_above_hull_meV_per_atom": 3, "magnetic_order": "none"}, "notes_on_the_results": {"notes": ["By Löwdin's projections in the DFT code, Au's d orbitals hold 9.55 electrons, and dxy + dx²−y² − (dxz + dyz)/2 − dz² is +0.09, with z along the axis of Vzz. These counts move charge from anions to cations, so they compare only between sites with like neighbours, and to about 0.03 electron. A positive imbalance makes Vzz more positive, but uneven p orbitals, which aren't counted, often outweigh it.", "The gradient at Au is less sure than the known error says. Those of linear gold(I) were 11 to 38% too small, and those of square-planar gold(III) up to 1.9 mm/s off, most of all where the measured one is near zero.", "At C the asymmetry comes out as 0.00. Only Vzz is given as a value, and it shows only that the gradient is near zero, since in a metal so small a one may be mostly the k-mesh's noise."]}, "run_times": {"this_property": ["r²SCAN single point with electric field gradients (8 atoms, 3,750 k-points): 2.5 min on 4 vCPUs (Intel Xeon).", "r²SCAN single point with electric field gradients on a coarser k-mesh as a check (8 atoms, 2,000 k-points): 47 s on 4 vCPUs (Intel Xeon).", "r²SCAN single point (8 atoms, 900 k-points): 24 s on 4 vCPUs (AMD EPYC).", "Together these used 15 vCPU-minutes."]}}